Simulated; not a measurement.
{"formula": "MgCr2Se4", "space_group": "Fd-3m", "property": "surface energy and band edges", "of": {"face": "(1 1 1)", "termination": "half a plane of Cr, with Mg at 0.77 Å beneath it as cut"}, "method": {"name": "r²SCAN on a slab, with HSE06 for the band edges that are marked so", "program": "dft"}, "notes": ["The cut leaves half of one plane on each side, and a face that ends in a whole plane can have very different values.", "The cut breaks 6.0 Cr–Se (2.55 Å) and 4.0 Mg–Se (2.55 Å) bonds per nm², for the two new faces together.", "The slab is bare and stoichiometric. A learned potential (PET-OMat) chose its cut and starting positions, from which r²SCAN relaxed it, with its middle held.", "The remaining notes are on the crystal's structure and ground state.", "r²SCAN can choose the wrong magnetic order, or give one to a crystal that really has none."], "caution": "Some of these results are doubtful; see the notes after them.", "structure": {"origin_choice": 2, "cell": {"a": 10.717}, "sites": [["Mg", "8a", 0.125, 0.125, 0.125], ["Cr", "16d", 0.5, 0.5, 0.5], ["Se", "32e", 0.2623, 0.2623, 0.2623]], "relaxed_in": "r²SCAN", "starting_structure": "a calculated one from the Materials Project", "slab": {"atoms": 84, "thickness_A": 18.6, "surface_cell": {"a": 7.58, "b": 13.13, "gamma": 90.0}}}, "values": {"surface_energy_J_per_m2": null, "ionisation_energy_eV": null, "electron_affinity_eV": null}, "ground_state": {"method": "r²SCAN", "program": "dft", "energy_above_hull_meV_per_atom": 0, "magnetic_order": "ferromagnetic"}, "notes_on_the_results": {"notes": ["The slab, or the cell that it's set against, may not have kept the crystal's state of spins and orbitals, since the slab has under a quarter of that cell's gap. So its figures are unreliable, and none is given as a value.", "The remaining notes are on the crystal's structure and ground state.", "Without a U, the gap in r²SCAN of a compound with moments on an open d shell can be several times too narrow."], "on_the_method": {"known_error": "None applies, since it gives no value."}}, "run_times": {"this_property": ["The learned potential PET-OMat, first guess at the structure, which DFT may not use (14 atoms): 9 s on 4 vCPUs (AMD EPYC).", "The learned potential PET-OMat, screening and relaxations of candidate slabs, 3 runs (at most 96 atoms): from 2.0 min (1 face) to 5.7 min (8 faces) on 16 vCPUs, summing to 9.6 min.", "r²SCAN single point, 24 runs (spin-polarised): from 14 s (28 atoms, 30 k-points) to 30 min (84 atoms, 32 k-points, cell with vacuum) on 16 vCPUs, summing to 1.9 h.", "r²SCAN single point, 6 runs (spin-polarised): from 29 s (14 atoms, 45 k-points) to 4.6 min (14 atoms, 832 k-points) on 4 vCPUs (Intel Xeon), summing to 9.2 min.", "r²SCAN single point (140 atoms, 24 k-points, spin-polarised, cell with vacuum): 25 min on 32 vCPUs (Intel Xeon).", "r²SCAN relaxation in a fixed cell (56 atoms, 6 k-points, spin-polarised, cell with vacuum, 8 steps): 10 s on one H100 GPU.", "r²SCAN relaxation in a fixed cell, 7 runs (spin-polarised, cell with vacuum): from 79 s (42 atoms, 6 k-points, 6 steps) to 7.9 min (84 atoms, 15 k-points, 6 steps) on 16 vCPUs (Intel Xeon), summing to 31 min.", "r²SCAN single point with band energies (84 atoms, 8 k-points, bands at 17 k-points, spin-polarised, cell with vacuum): 14 min on 16 vCPUs (Intel Xeon).", "r²SCAN single point with band energies (14 atoms, 3×3×3 k-mesh, bands at 1 k-point, spin-polarised): 11 s on 4 vCPUs (Intel Xeon).", "HSE06 single point with band energies, 2 runs (14 atoms, 3×3×3 k-mesh, bands at 2 k-points, spin-polarised): 36 to 46 s each on 16 vCPUs (Intel Xeon).", "PBEsol+U single point, 6 runs (14 atoms, 2×2×2 k-mesh, spin-polarised): 5 to 24 s each on 4 vCPUs, summing to 59 s.", "PBEsol+U search for the lowest filling of the orbitals (14 atoms, 2×2×2 k-mesh, spin-polarised, light settings): 3 s on 4 vCPUs (AMD EPYC 9R45).", "HSE06 single point, 3 runs (6 k-points, spin-polarised, cell with vacuum): from 16 min (42 atoms) to 32 min (56 atoms) on 16 vCPUs (Intel Xeon), summing to 70 min.", "Together these used 78 vCPU-hours and 10 s of an H100.", "These runs were for 6 cuts of its faces together."]}}